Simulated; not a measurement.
{"formula": "Rb2PbF4", "space_group": "Pbam", "property": "refractive index and optical absorption", "method": {"name": "r²SCAN by independent particles, moved to HSE06's gap, without excitons, local fields, phonons or spin–orbit coupling", "program": "dft", "known_error": "In our tests on 54 crystals with direct gaps over 1.2 eV, it missed the refractive index measured below the gap by 3% on average, while Abbe numbers were about a quarter too high, and absorption near the edge was often only half the measured."}, "notes": ["If p, d or f levels of Pb form a band edge, spin–orbit coupling mixes them, which can shrink the spread between polarisations.", "The onsets share the error of HSE06's gap. In our tests on ten halides of Tl or Pb, HSE06 without spin–orbit coupling missed the measured gap by 0.3 eV on average, either way.", "In our tests on five halides of Tl or Pb, HSE06's gap with the coupling was 0.4 to 1.0 eV narrower than the measured one.", "Coordinates of k are in the reciprocal axes of the conventional cell.", "The remaining notes are on the crystal's structure and ground state.", "Without spin–orbit coupling, the gap in r²SCAN of a halide of Tl or Pb is typically about 10% too narrow.", "With spin–orbit coupling a gap in r²SCAN is usually too narrow, so it needn't be nearer the real one than the gap without."], "caution": "Some of these results are doubtful; see the notes after them.", "values": {"refractive_index_at_long_wavelengths": 1.56, "electronic_permittivity": 2.45, "refractive_index_at_589_nm": 1.58, "refractive_index_at_589_nm_by_polarisation": {"along a": 1.57, "along b": 1.58, "along c": 1.6}, "birefringence_at_long_wavelengths": 0.02, "birefringence_at_589_nm": 0.021, "abbe_number": 42, "onset_of_direct_absorption_at_1_per_μm_eV": 5.67, "onset_above_band_gap_eV": 0.7, "onset_of_direct_absorption_at_10_per_μm_eV": 5.85, "direct_absorption_at_589_nm_per_μm": 0, "efficiency_of_an_ideal_solar_cell_0.5_μm_thick_by_direct_absorption_percent": 0.0}, "structure": {"cell": {"a": 6.813, "b": 11.238, "c": 3.921}, "sites": [["Rb", "4g", 0.064, 0.3189, 0], ["Pb", "2b", 0, 0, 0.5], ["F", "4g", 0.2162, 0.046, 0], ["F", "4h", 0.1456, 0.8044, 0.5]], "relaxed_in": "r²SCAN", "starting_structure": "a calculated one from the Alexandria database"}, "ground_state": {"method": "r²SCAN", "program": "dft", "energy_above_hull_meV_per_atom": 20, "magnetic_order": "none"}, "notes_on_the_results": {"notes": ["Every transition is moved up by 0.97 eV, which makes the least direct gap 5.67 eV, as in HSE06. The band gap in HSE06 is 4.97 eV, and without phonons nothing is absorbed between the two.", "The transition across r²SCAN's least direct gap, at the zone-boundary point k = (0.5, 0.5, 0), is allowed: its Kane energy 2|p|²/m is 1.12 eV, as a mean over polarisations (2.5 along a, 0.85 along b and 0.00 along c). Several states lie at each end, and the Kane energy is summed over those at one end.", "Some polarisation reaches 1 per μm at 5.67 eV, and at 6.23 eV all of them do, a spread of 0.56 eV. By axis, it is first reached at 5.67 eV along a, 5.67 eV along b and 6.23 eV along c.", "Up to 13 eV, the mean ε₂, smoothed by 0.1 eV, has peaks of 1.8 at 6.6 eV, 2.9 at 7.5 eV and 2.2 at 8.8 eV.", "Spin–orbit coupling, which is left out, narrows the least direct gap by 0.29 eV, and may move the onsets by as much."]}, "run_times": {"this_property": ["HSE06 single point with band energies (14 atoms, 30 k-points, bands at 7 k-points): 16 s on 16 vCPUs (AMD EPYC).", "r²SCAN single point with independent-particle optics (14 atoms, 60 k-points, 30-point k-mesh for the optics, 117 bands, k·p interpolation between the k-points): 30 s on 4 vCPUs (AMD EPYC).", "r²SCAN single point with independent-particle optics (14 atoms, 60 k-points, 1 k-point for the optics, 34 empty bands): 12 s on 4 vCPUs (AMD EPYC).", "Together these used 7.1 vCPU-minutes."]}}